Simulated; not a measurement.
{"formula": "Ti4Zn5Ga2", "space_group": "P2/m", "property": "electric field gradients and quadrupole couplings", "method": {"name": "r²SCAN", "program": "dft", "known_error": "In our tests on 74 crystals, none a known magnet or with a U, 83 quadrupole couplings lay typically 10% from the measured ones, but small ones can be far off, and in four salts with nearly degenerate d orbitals Fe's Mössbauer splittings were mostly 1.6 to 3 times too large."}, "notes": ["The gradients are for atoms at rest. Vzz is the tensor's principal value of largest size. A coupling is the size of eQVzz/h, for the isotope's tabulated quadrupole moment Q (Stone, IAEA, INDC(NDS)-0833, 2021). A site's number counts its element's sites in the structure's order.", "The gradients are those of the magnetic state, whose order, uneven filling of the orbitals or slight distortion can give a site a gradient or an asymmetry that the structure's symmetry forbids. Where it makes a site's atoms differ, the largest is given. An NQR line leaves out the hyperfine field of that order, which would split it.", "The remaining notes are on the crystal's structure and ground state.", "r²SCAN can give a metal moments that are too large, or that the real one lacks, and can choose the wrong order."], "caution": "Some of these results are doubtful; see the notes after them.", "structure": {"cell": {"a": 6.744, "b": 2.861, "c": 8.814, "beta": 93.83}, "sites": [["Ti", "2m", 0.206, 0, 0.5534], ["Ti", "2m", 0.354, 0, 0.1036], ["Zn", "1b", 0, 0.5, 0], ["Zn", "2n", 0.0695, 0.5, 0.2889], ["Zn", "2n", 0.2943, 0.5, 0.8312], ["Ga", "2n", 0.443, 0.5, 0.3625]], "relaxed_in": "r²SCAN", "starting_structure": "a calculated one from the Alexandria database"}, "values": {"sites": {"Ti1": {"Vzz_1e21_V_per_m2": -3.61, "asymmetry": 0.31, "isotope": "49Ti", "quadrupole_coupling_size_MHz": 21.6, "highest_NQR_line_MHz": 4.58}, "Ti2": {"Vzz_1e21_V_per_m2": -2.23, "asymmetry": 0.3, "isotope": "49Ti", "quadrupole_coupling_size_MHz": 13.3, "highest_NQR_line_MHz": 2.83}, "Zn1": {"Vzz_1e21_V_per_m2": -9.09, "asymmetry": 0.54, "isotope": "67Zn", "quadrupole_coupling_size_MHz": 26.8, "highest_NQR_line_MHz": 7.66}, "Zn2": {"Vzz_1e21_V_per_m2": -3.94, "asymmetry": 0.55, "isotope": "67Zn", "quadrupole_coupling_size_MHz": 11.6, "highest_NQR_line_MHz": 3.31}, "Zn3": {"Vzz_1e21_V_per_m2": -5.23, "asymmetry": 0.16, "isotope": "67Zn", "quadrupole_coupling_size_MHz": 15.4, "highest_NQR_line_MHz": 4.61}, "Ga": {"Vzz_1e21_V_per_m2": 4.51, "asymmetry": 0.29, "Vzz_axis": "along b", "isotope": "69Ga", "quadrupole_coupling_size_MHz": 18.7, "highest_NQR_line_MHz": 9.45}}}, "ground_state": {"method": "r²SCAN", "program": "dft", "energy_above_hull_meV_per_atom": 109, "magnetic_order": "ferromagnetic", "kind_of_order_is_decided_in_this_method": false}, "notes_on_the_results": {"notes": ["By Löwdin's projections, Ga's p orbital along the axis of Vzz holds 0.81 electrons, and the two across it 1.01 each on average. These counts move charge from anions to cations, so they compare only between sites with like neighbours, and to about 0.03 electron. In our tests an imbalance of under 0.2 electron followed the gradient poorly.", "At Ti1, Ti2, Zn1, Zn2 and Zn3, a coarser mesh of k-points may change the gradient by up to a quarter, or by 0.04 × 10²¹ V/m² where it is small.", "The remaining notes are on the crystal's structure and ground state.", "The magnetic order is undecided, since the lowest states are too close to rank with confidence."]}, "run_times": {"this_property": ["r²SCAN single point with electric field gradients, 2 runs (11 atoms, spin-polarised): 29 s (528 k-points) and 65 s (1,056 k-points) on 16 vCPUs (AMD EPYC).", "r²SCAN single point (11 atoms, 576 k-points, spin-polarised): 2.2 min on 16 vCPUs (Intel Xeon).", "Together these used 60 vCPU-minutes."]}}